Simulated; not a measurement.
{"formula": "NpFe2Ge2", "space_group": "C2/m", "property": "electric field gradients and quadrupole couplings", "method": {"name": "r²SCAN", "program": "dft", "known_error": "In our tests on 74 crystals, none a known magnet or with a U, 83 quadrupole couplings lay typically 10% from the measured ones, but small ones can be far off, and in four salts with nearly degenerate d orbitals Fe's Mössbauer splittings were mostly 1.6 to 3 times too large."}, "notes": ["The gradients are for atoms at rest. Vzz is the tensor's principal value of largest size. A coupling is the size of eQVzz/h, for the isotope's tabulated quadrupole moment Q (Stone, IAEA, INDC(NDS)-0833, 2021).", "Spin–orbit coupling is left out, which can move the gradients at and beside Np. In our tests it moved some heavy elements' by next to nothing, and Bi's in Bi₂Se₃ by over half.", "The gradients are those of the magnetic state, whose order, uneven filling of the orbitals or slight distortion can give a site a gradient or an asymmetry that the structure's symmetry forbids. Where it makes a site's atoms differ, the largest is given. An NQR line leaves out the hyperfine field of that order, which would split it.", "The remaining notes are on the crystal's structure and ground state.", "A partly filled 5f shell has several states in r²SCAN, and a calculation can end in one that is up to 0.1 eV per atom above the lowest, with another gap and another ranking of the magnetic orders. In our tests, r²SCAN's volumes for metals with moments on uranium, plutonium or americium ran from 6% too small to 15% too large. An order of the 5f electrons can distort a crystal far more here than it really does: in our tests it strained a cubic one by 3.5%.", "The ground state's moments on neptunium are the spins alone, without the orbital moments that spin–orbit coupling brings. The real moments on neptunium, and their order, may be quite different, and in many such metals they vanish.", "DFT can miss strong correlation in the 5f bands of neptunium, so the real states at the Fermi level may be quite different.", "r²SCAN can give a metal moments that are too large, or that the real one lacks, and can choose the wrong order."], "caution": "Some of these results are doubtful; see the notes after them.", "values": {"sites": {"Np": {"Vzz_1e21_V_per_m2": null}, "Fe": {"Vzz_1e21_V_per_m2": 2.41, "asymmetry": 0.76}, "Ge": {"Vzz_1e21_V_per_m2": 8.35, "asymmetry": 0.05, "Vzz_axis": "towards a neighbouring Ge", "isotope": "73Ge", "quadrupole_coupling_size_MHz": 39.6, "highest_NQR_line_MHz": 6.6}}}, "structure": {"cell": {"a": 11.133, "b": 4.016, "c": 4.061, "beta": 108.41}, "sites": [["Np", "2a", 0, 0, 0], ["Fe", "4i", 0.2482, 0, 0.8008], ["Ge", "4i", 0.38, 0, 0.4134]], "relaxed_in": "r²SCAN", "starting_structure": "a calculated one from the Materials Project"}, "ground_state": {"method": "r²SCAN", "program": "dft", "energy_above_hull_meV_per_atom": 0, "magnetic_order": "antiferromagnetic"}, "notes_on_the_results": {"notes": ["In 10²¹ V/m², Vzz comes out as −7.63 (asymmetry 0.05) at Np. That isn't given as a value, since the f shell may be partly filled, and this calculation can't be relied on for which of its orbitals are filled.", "By Löwdin's projections, Ge's p orbital along the axis of Vzz holds 0.95 electrons, and the two across it 1.12 each on average. These counts move charge from anions to cations, so they compare only between sites with like neighbours, and to about 0.03 electron. In our tests an imbalance of under 0.2 electron followed the gradient poorly.", "At Fe, a coarser mesh of k-points may change the gradient by up to a quarter, or by 0.04 × 10²¹ V/m² where it is small.", "The remaining notes are on the crystal's structure and ground state.", "The crystal's relaxation began in space group I4/mmm with 5 atoms in the primitive cell, and didn't keep that symmetry."]}, "run_times": {"this_property": ["r²SCAN single point with electric field gradients, 2 runs (10 atoms, spin-polarised): 1.9 min (1,152 k-points) and 3.4 min (2,800 k-points) on 16 vCPUs (AMD EPYC).", "r²SCAN single point (10 atoms, 800 k-points, spin-polarised): 1.7 min on 16 vCPUs (AMD EPYC).", "Together these used 1.8 vCPU-hours."]}}